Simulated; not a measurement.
{"formula": "Y4MgCu3", "space_group": "Pmmm", "property": "plasma frequency and Fermi velocity", "method": {"name": "r²SCAN", "program": "The DFT code and BoltzTraP2 26.3.1", "known_error": "In our tests on 28 metals, its plasma frequencies missed the measured ones by 13% in the median and were mostly too high, most of all in the magnets Fe and FeSn, at 1.7 and 2.6 times the measured."}, "notes": ["BoltzTraP2 interpolated the bands from 1350 irreducible k-points. The sums over the Fermi surface are at 300 K, without spin–orbit coupling. The plasma frequency is Drude's, unscreened. All electrons are taken to have one mean free path λ, which isn't calculated. Correlations that make electrons heavier are left out."], "values": {"plasma_frequency_eV": 3.53, "rms_fermi_velocity_1e5_m_per_s": 4.08, "resistivity_times_mean_free_path_1e-16_ohm_m2": 17.6, "lowest_plasma_frequency_eV": 3.15, "highest_plasma_frequency_eV": 4.11, "resistivity_times_mean_free_path_along_best_axis_1e-16_ohm_m2": 13.1, "resistivity_times_mean_free_path_along_worst_axis_1e-16_ohm_m2": 23.2}, "structure": {"cell": {"a": 3.55, "b": 5.034, "c": 9.958}, "sites": [["Y", "1a", 0, 0, 0], ["Y", "1c", 0, 0, 0.5], ["Y", "2r", 0, 0.5, 0.2665], ["Mg", "1f", 0.5, 0.5, 0], ["Cu", "1h", 0.5, 0.5, 0.5], ["Cu", "2s", 0.5, 0, 0.2399]], "relaxed_in": "r²SCAN", "starting_structure": "a calculated one from the Alexandria database"}, "ground_state": {"method": "r²SCAN", "program": "dft", "energy_above_hull_meV_per_atom": 60, "magnetic_order": "none"}, "notes_on_the_results": {"notes": ["The plasma frequency is 4.11 eV along a, 3.26 along b and 3.15 along c, with a root mean square of 3.53. On their own k-mesh, these sums have 0.64 states per eV and atom at the Fermi level.", "The resistivity times λ is 13.1 × 10⁻¹⁶ Ω m² along a, 19.4 along b and 23.2 along c, with a harmonic mean of 17.6."]}, "run_times": {"this_property": ["r²SCAN single point with band energies (8 atoms, 252 k-points, bands at 88 k-points): 24 s on 4 vCPUs (AMD EPYC).", "r²SCAN single point with band energies, 6 runs (8 atoms, 252 k-points): from 8 s (bands at 210 k-points) to 23 s (bands at 1,350 k-points) on 16 vCPUs (AMD EPYC), summing to 81 s.", "BoltzTraP2, band interpolation and Boltzmann transport, 4 runs (8 atoms, 8 bands): from 6 s (88 irreducible k-points) to 15 s (1,350 irreducible k-points) on 4 vCPUs (AMD EPYC), summing to 33 s.", "Together these used 25 vCPU-minutes."]}}